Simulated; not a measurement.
{"formula": "Sr3Cu2Sc2O5S2", "space_group": "I4/mmm", "property": "the band gap as a Kohn–Sham gap plus an explicit derivative discontinuity", "method": {"name": "the GLLB-SC potential, starting from the crystal as relaxed in r²SCAN", "program": "GPAW 26.7.0", "run_in": "GLLB-SC", "in_general": "Kuisma and colleagues' potential (2010) models exact exchange, and jumps when an electron is added. It runs self-consistently on the ground state's structure, in any antiferromagnetic order, without spin–orbit coupling. Against measured gaps (Tran and Blaha's list, 2017), at measured cells, ours err by 0.35 eV without bias for 29 common s–p semiconductors. They average 0.8 eV too high for 19 wide-gap insulators, and 0.9 too low for four copper(I) compounds. GPAW gives the levels and the discontinuity, and our own scripts find the band edges. Any check in JDFTx uses pseudopotentials from an atomic solver of our own, since it can't read GPAW's files."}, "values": {"band_gap_in_GLLB-SC_in_eV": 3.78, "excess_of_the_least_direct_gap_over_the_band_gap_in_GLLB-SC_in_eV": 0}, "structure": {"cell": {"a": 4.068, "c": 25.936}, "sites": [["Sr", "2a", 0, 0, 0], ["Sr", "4e", 0, 0, 0.1445], ["Cu", "4d", 0, 0.5, 0.25], ["Sc", "4e", 0, 0, 0.4237], ["O", "2b", 0, 0, 0.5], ["O", "8g", 0, 0.5, 0.0864], ["S", "4e", 0, 0, 0.3009]], "relaxed_in": "r²SCAN", "starting_structure": "a measured one from the Crystallography Open Database"}, "notes_on_the_results": {"notes": ["Band gap in GLLB-SC, by GPAW, on the structure that r²SCAN gave: 3.78 eV, direct, at Γ.", "The Kohn–Sham levels lie 2.69 eV apart, and the derivative discontinuity raises the empty ones by 1.09 eV.", "Band gap in r²SCAN itself, by our DFT code in the ground state: 2.26 eV, direct, at Γ."]}, "run_times": {"this_calculation": ["GPAW, GLLB-SC ground state and band-edge search (14 atoms, 49 k-points): 32 min on 16 vCPUs (Intel Xeon)."]}}